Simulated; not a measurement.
{"formula": "YFeNiSi2", "space_group": "I-4m2", "property": "magnetic ordering temperature, exchange couplings and magnons", "method": {"name": "r²SCAN linear response, with a classical Monte Carlo", "program": "The DFT code and UppASD 6.0.2"}, "notes": ["The spins are turned slightly, with all the electrons free to relax, and the energy is mapped on E = −Σ J e·e over pairs of unit vectors, so a positive J favours parallel spins.", "The model leaves out anisotropy, which can hold a collinear order against a small gain.", "The Curie–Weiss temperature is much rougher than an ordering temperature, and can have the wrong sign where couplings compete.", "A coupling's neighbours are the number of such pairs that an atom of its first site has, on average.", "The remaining notes are on the crystal's structure and ground state.", "r²SCAN puts the magnetic metals Cr, Fe and Co too low in energy beside many of their compounds, so one that has been made can seem unstable, most of all where that element is among its competing phases.", "r²SCAN can give a metal moments that are too large, or that the real one lacks, and can choose the wrong order."], "caution": "Some of these results are doubtful; see the notes after them.", "values": {"neel_temperature_K": null, "mean_field_temperature_K": null, "curie_weiss_temperature_K": 44, "model_keeps_the_order": false, "magnon_bandwidth_meV": null, "mean_spins_with_what_they_induce_μB": {"Fe": 1.84}, "chief_couplings": [{"pair": "Fe–Fe", "distance_Å": 3.97, "neighbours": 4, "spins": "opposed", "J_meV": -17.7}, {"pair": "Fe–Fe", "distance_Å": 5.55, "neighbours": 4, "spins": "opposed", "J_meV": 6.2}, {"pair": "Fe–Fe", "distance_Å": 5.55, "neighbours": 4, "spins": "parallel", "J_meV": 2.3}, {"pair": "Fe–Fe", "distance_Å": 5.61, "neighbours": 2, "spins": "parallel", "J_meV": 17.4}, {"pair": "Fe–Fe", "distance_Å": 5.61, "neighbours": 2, "spins": "parallel", "J_meV": 11.0}, {"pair": "Fe–Fe", "distance_Å": 7.89, "neighbours": 8, "spins": "parallel", "J_meV": -1.1}, {"pair": "Fe–Fe", "distance_Å": 7.89, "neighbours": 8, "spins": "opposed", "J_meV": 0.4}]}, "structure": {"cell": {"a": 3.969, "c": 9.572}, "sites": [["Y", "2a", 0, 0, 0], ["Fe", "2c", 0, 0.5, 0.25], ["Ni", "2d", 0, 0.5, 0.75], ["Si", "4e", 0, 0, 0.3705]], "relaxed_in": "r²SCAN", "starting_structure": "a calculated one from the Alexandria database"}, "ground_state": {"method": "r²SCAN", "program": "dft", "energy_above_hull_meV_per_atom": 10, "magnetic_order": "antiferromagnetic"}, "notes_on_the_results": {"notes": ["In this calculation it is a metal.", "All of one atom's couplings add up to: Fe +119 meV. In such a sum each counts as positive where it favours this order. The model fades them out between 12 and 24 Å, and each sum is of the faded ones, though the chief couplings are given whole. Pairs that the crystal's symmetry relates have different couplings in this order, which no Heisenberg model on a rigid lattice would give. The couplings are therefore averaged, and then add up to: Fe +149 meV. In the model, parallel spins lie 69 meV per spin above this order, with the structure held.", "In the model this order is stable against every small turn, so no spiral, canting or other order lies lower. That is for the averaged couplings. With those that were calculated, a small turn lowers this order's energy markedly, so a canted state or another order may lie lower.", "In a classical Monte Carlo (UppASD) it orders at 450 K, against 575 K in mean field.", "Magnons, by UppASD's linear spin-wave theory without anisotropy: their band is 224 meV wide, and long waves travel at 64 km/s. The higher magnons would be broadened by the electrons' spin flips.", "Since the couplings that were calculated leave this order far from stable, neither its ordering temperatures nor its magnons count as values.", "The response is on a k-mesh of 729 points, with a smearing of 0.1 eV.", "A metal's distant couplings converge slowly. In our test on 142 metals of up to 16 atoms, by the force theorem, a k-mesh 1.5 times as fine, with the couplings faded out by 36 Å, changed the mean-field temperature by a median 1%. It changed those stiffnesses and magnon speeds that we would give as values by a median 3%, and one in ten by over 14%, and it reversed the order's stability against small turns in 9 of the metals."]}, "run_times": {"this_property": ["r²SCAN single point (10 atoms, 90 k-points, spin-polarised, light settings): 14 s on 4 vCPUs (AMD EPYC).", "r²SCAN single point with exchange couplings (10 atoms, 9×9×9 k-mesh, spin-polarised): 5.9 min on 16 vCPUs (Intel Xeon).", "UppASD, classical Heisenberg Monte Carlo temperature scan with the model's ground state and spin waves (2 spins and 772 couplings per cell, supercells of some thousands of spins): 5.9 min on 2 vCPUs (AMD EPYC).", "Together these used 1.8 vCPU-hours."]}}